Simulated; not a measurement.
{"formula": "Sr2PN3", "space_group": "Cmce", "property": "elastic stiffness", "method": {"name": "r²SCAN, from the stresses under strains of about 1% with the atoms relaxed, at 0 K", "program": "dft", "known_error": "In our tests of r²SCAN on semiconductors and insulators without moments, the bulk modulus was typically 6% from the measured one (167 crystals), and the shear modulus 4%, mostly too high (57)."}, "notes": ["The constants are the independent ones, in Voigt's notation, with x along a and y in the plane of a and b.", "The first three moduli are a polycrystal's, as Hill's means of Reuss's and Voigt's bounds, and they give the sound speeds and the Debye temperature. The hydrostatic bulk modulus is a single crystal's, in the limit of zero pressure. The minimum conductivity is Cahill's estimate of what vibrations alone would carry in the same solid fully disordered, at high temperature, and isn't the crystal's.", "An elastically stable crystal can still have unstable vibrations.", "The remaining notes are on the crystal's structure and ground state.", "The gap in r²SCAN is typically 20 to 30% too narrow, by our tests."], "values": {"bulk_modulus_GPa": 112, "shear_modulus_GPa": 65.4, "young_modulus_GPa": 164, "poisson_ratio": 0.25, "elastically_stable": true, "elastic_constants_GPa": {"C11": 286, "C12": 36.7, "C13": 58.7, "C22": 189, "C23": 63.1, "C33": 224, "C44": 41.7, "C55": 83.3, "C66": 44.0}, "density_g_per_cm3": 4.76, "hydrostatic_bulk_modulus_GPa": 110, "bulk_modulus_bounds_GPa": [110, 113], "shear_modulus_bounds_GPa": [60.9, 69.8], "universal_anisotropy_index": 0.76, "bulk_over_shear_modulus": 1.71, "young_moduli_along_x_y_z_GPa": [268, 170, 195], "linear_compressibilities_along_x_y_z_per_TPa": [2.44, 3.9, 2.73], "longitudinal_sound_speed_km_per_s": 6.46, "transverse_sound_speed_km_per_s": 3.71, "mean_sound_speed_km_per_s": 4.12, "debye_temperature_K": 503, "minimum_lattice_thermal_conductivity_W_per_m_K": 1.3}, "structure": {"cell": {"a": 5.357, "b": 10.848, "c": 11.929}, "sites": [["Sr", "8f", 0, 0.0568, 0.1425], ["Sr", "8f", 0, 0.1395, 0.5755], ["P", "8f", 0, 0.2424, 0.3317], ["N", "8e", 0.25, 0.2801, 0.25], ["N", "8f", 0, 0.0947, 0.3591], ["N", "8f", 0, 0.165, 0.9387]], "relaxed_in": "r²SCAN", "starting_structure": "a calculated one from the Alexandria database"}, "ground_state": {"method": "r²SCAN", "program": "dft", "energy_above_hull_meV_per_atom": 0, "magnetic_order": "none"}, "run_times": {"this_property": ["r²SCAN relaxation in a fixed cell for the elastic constants, 7 runs (24 atoms, 81 k-points): from 16 s (4 steps) to 29 s (6 steps) on 16 vCPUs (AMD EPYC), summing to 2.8 min."]}}